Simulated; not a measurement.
{"series": "The residual resistivity of amorphous Ti–Si–O with about 25 at.% O", "what_changes": "the share of Si, in place of Ti", "about": "These values are gathered from the members' own records, and the series may have further members that aren't given here. A pair of members is compared in the methods that have both. The methods disagree on it if two put it in opposite orders, each by more than any stated margin, and it's otherwise too close to tell if one is within that margin. Signs are counted likewise. A percentage is null where the mean size is within the margin. Agreement between methods doesn't show that they're right.", "quantities": [{"quantity": "the residual resistivity, in µΩ·cm", "methods_and_checks": ["The Kubo–Greenwood formula on plane-wave DFT in VASP, with our own extrapolation from an added scattering rate η to none, in three glasses of about 140 atoms that a learned potential quenched, with their atoms at rest after relaxations by a learned potential and then PBEsol. The cells' scatter leaves a value unsure by several per cent or more, in all the methods alike, so close members' order is unsure. We haven't tested the size of the glass's cell, or the speed of its quench. This method missed its lab check on glasses. r²SCAN (or PBEsol, for one with moments) was off by a factor of 1.5 on average, where our limit for passing is 1.35, against the measured resistivities of 14 amorphous alloys of transition metals with Si, Al or N. It was too low for 12 of them, and sevenfold too low for the richest in Si. It also put two of Ti with Si in the wrong order, among three pairs that differ only in composition. All were of two elements, only one had N, and none had Cu, Ru, Rh, Ir, B, C, O or two transition metals."], "members": [{"member": "15.0 at.% Si", "r²SCAN": 254.0, "PBEsol": 234.0, "LDA": 230.0}, {"member": "30.0 at.% Si", "r²SCAN": 246.0, "PBEsol": 233.0, "LDA": 232.0}, {"member": "45.0 at.% Si", "note": "In our lab check, glasses with 65% of Si or more came out too low, by up to sevenfold. Its elements have begun to part, on the scale of the whole cell, so the value may depend on the cell's size.", "r²SCAN": 268.0, "PBEsol": 248.0, "LDA": 248.0}], "agreement": {"margin": 10.0, "all methods": {"on_each_member's_sign": {"agree": 3, "disagree": 0}, "on_each_pair's_order": {"agree": 2, "disagree": 0, "too_close_to_tell": 1}}, "PBEsol against r²SCAN": {"on_each_member's_sign": {"agree": 3, "disagree": 0}, "on_each_pair's_order": {"agree": 2, "disagree": 0, "too_close_to_tell": 1}, "mean_difference": -17.7, "mean_absolute_difference_as_percent_of_the_mean_size": 6.9, "mean_absolute_difference_in_changes_between_members_as_percent_of_their_mean_size": 31.8}, "LDA against r²SCAN": {"on_each_member's_sign": {"agree": 3, "disagree": 0}, "on_each_pair's_order": {"agree": 2, "disagree": 0, "too_close_to_tell": 1}, "mean_difference": -19.3, "mean_absolute_difference_as_percent_of_the_mean_size": 7.6, "mean_absolute_difference_in_changes_between_members_as_percent_of_their_mean_size": 45.5}}}]}